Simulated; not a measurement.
{"formula": "Sc2Fe3Si5", "space_group": "P4/mnc", "property": "surface energy and work function", "of": {"face": "(1 1 0)", "terminations": ["Sc, with Si at 0.16 Å beneath it as cut", "Fe, with Si at 0.18 Å beneath it as cut"]}, "method": {"name": "r²SCAN on a slab", "program": "dft", "known_error": "In our r²SCAN tests on four faces of Fe and Ni, work functions were 0.25 to 1.0 eV too low, and Fe's mean surface energy matched measurement; other magnets' are untested."}, "notes": ["The slab was started in the crystal's magnetic order, and no other was tried at the face.", "The surface stress is rough: in our test on one face of a metal, it went from 0.8 to 1.9 N/m with the mesh and the thickness.", "The moments are sizes, for each element's outermost atoms, however deep those lie. Each is within a sphere whose radius is about 0.4 of its atom's shortest bond, so a change in that bond at the face changes the value by that alone.", "The cut breaks 24.0 Sc–Si (2.64 to 2.94 Å), 13.4 Fe–Si (2.30 to 2.53 Å), 5.3 Fe–Fe (2.70 Å), 5.3 Sc–Fe (3.04 Å), 5.3 Sc–Sc (3.52 Å) and 5.3 Si–Si (2.44 Å) bonds per nm², for the two new faces together.", "The slab's two sides differ, so its energy and stress are their means, and any pair of numbers is in the order of the terminations.", "The slab is bare and stoichiometric. A learned potential (PET-OMat) chose its cut and starting positions, from which r²SCAN relaxed it, with its middle held. A reconstruction may have been missed, and no other thickness was tried."], "caution": "The crystal's structure or ground state is in some doubt; see the notes after the results.", "values": {"mean_surface_energy_J_per_m2": 1.96, "work_function_eV": [3.76, 4.05], "mean_tensile_surface_stress_averaged_over_directions_N_per_m": 1.9, "outer_atoms_move_out_from_slab_middle_A": [{"Sc": -0.24}, {"Fe": 0.07}], "moment_within_spheres_of_topmost_atoms_μB": [{"Fe": 0.07}, {"Fe": 2.36}], "their_moment_within_spheres_in_the_crystal_μB": [{"Fe": 0.43}, {"Fe": 0.43}]}, "structure": {"cell": {"a": 10.092, "c": 5.244}, "sites": [["Sc", "8h", 0.069, 0.2367, 0], ["Fe", "4d", 0, 0.5, 0.25], ["Fe", "8h", 0.3564, 0.623, 0], ["Si", "4e", 0, 0, 0.2492], ["Si", "8g", 0.1775, 0.6775, 0.25], ["Si", "8h", 0.1812, 0.4732, 0]], "relaxed_in": "r²SCAN", "starting_structure": "a calculated one from the Materials Project", "slab": {"atoms": 80, "thickness_A": 14.3, "surface_cell": {"a": 5.24, "b": 14.27, "gamma": 90.0}}}, "ground_state": {"method": "r²SCAN", "program": "dft", "energy_above_hull_meV_per_atom": 0, "magnetic_order": "antiferromagnetic", "kind_of_order_is_decided_in_this_method": false}, "notes_on_the_results": {"notes": ["The remaining notes are on the crystal's structure and ground state.", "The magnetic order is undecided, since the lowest states are too close to rank with confidence. DFT often gives a metal weak moments that the real one lacks, so this one's may not be real."]}, "run_times": {"this_property": ["The learned potential PET-OMat, first guess at the structure, which DFT may not use (40 atoms): 10 s on 4 vCPUs (AMD EPYC).", "The learned potential PET-OMat, screening and relaxations of candidate slabs, 4 runs: from 49 s (at most 96 atoms, 1 face) to 2.2 min (at most 155 atoms, 5 faces) on 16 vCPUs (Intel Xeon), summing to 5.0 min.", "r²SCAN relaxation in a fixed cell, 5 runs (spin-polarised, cell with vacuum): from 8.3 min (80 atoms, 21 k-points, 7 steps) to 24 min (80 atoms, 28 k-points, 8 steps) on 16 vCPUs (Intel Xeon), summing to 85 min.", "r²SCAN single point, 8 runs (spin-polarised): from 2.6 min (40 atoms, 420 k-points) to 34 min (80 atoms, 66 k-points, cell with vacuum) on 16 vCPUs, summing to 72 min.", "Together these used 43 vCPU-hours.", "These runs were for 5 cuts of its faces together."]}}